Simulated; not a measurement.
{"series": "Adatoms on Ti(0001) under 3% of biaxial tension", "what_changes": "the adatom", "about": "These values are gathered from the members' own records, and the series may have further members that aren't given here. A pair of members is compared in the methods that have both. The methods disagree on it if two put it in opposite orders, each by more than any stated margin, and it's otherwise too close to tell if one is within that margin. Signs are counted likewise. A percentage is null where the mean size is within the margin. Agreement between methods doesn't show that they're right.", "quantities": [{"quantity": "barrier for hopping, in the easiest direction, in eV", "methods_and_checks": ["Plane-wave PAW in the DFT code. Sites and paths were searched on a learned potential that was corrected to each member's first method, and were converged in every semilocal one, while any hybrid's values are single points. A barrier for hopping is the highest saddle on the lowest route that was found from the adatom's lowest site to a copy of it, less that site's energy. On flat faces, mostly of metals, r²SCAN+rVV10's barriers have a median error of 26% against 87 measurements, which misses our mark of 20%. No strained, capped, alloyed or partly covered metal was among them."], "members": [{"member": "Al", "note": "Its own record lists a doubt.", "PBEsol": 0.076, "r²SCAN+rVV10": 0.031, "RPBE": 0.112}, {"member": "Ti", "PBEsol": 0.069, "r²SCAN+rVV10": 0.236, "RPBE": 0.048}, {"member": "Mn", "note": "Its own record lists a doubt.", "PBEsol": 0.281, "r²SCAN+rVV10": 0.034}, {"member": "Co", "note": "Its own record lists a doubt, and the adatom is only metastable on the surface. A rearranged structure has an adsorption energy of -6.22 eV in PBEsol.", "PBEsol": 0.291, "r²SCAN+rVV10": 0.063, "RPBE": 0.207}, {"member": "Ni", "note": "Its own record lists a doubt, and the adatom is only metastable on the surface. A rearranged structure has an adsorption energy of -5.76 eV in PBEsol.", "PBEsol": 0.199, "r²SCAN+rVV10": 0.131, "RPBE": 0.14}, {"member": "Cu", "PBEsol": 0.037, "r²SCAN+rVV10": 0.065, "RPBE": 0.035}, {"member": "Mo", "note": "Its own record lists a doubt.", "PBEsol": 0.215, "r²SCAN+rVV10": 0.102, "RPBE": 0.146}, {"member": "Ru", "PBEsol": 0.338, "r²SCAN+rVV10": 0.194, "RPBE": 0.236}, {"member": "Ag", "PBEsol": 0.053, "r²SCAN+rVV10": 0.057, "RPBE": 0.043}, {"member": "Ta", "note": "Its own record lists a doubt.", "PBEsol": 0.083, "r²SCAN+rVV10": 0.043, "RPBE": 0.071}, {"member": "W", "note": "Its own record lists a doubt.", "PBEsol": 0.161, "r²SCAN+rVV10": 0.128, "RPBE": 0.142}, {"member": "Ir", "note": "Its own record lists a doubt.", "PBEsol": 0.343, "r²SCAN+rVV10": 0.197, "RPBE": 0.273}, {"member": "Pt", "PBEsol": 0.281, "r²SCAN+rVV10": 0.196, "RPBE": 0.233}, {"member": "Au", "PBEsol": 0.119, "r²SCAN+rVV10": 0.126, "RPBE": 0.111}], "agreement": {"margin": 0.02, "all methods": {"on_each_member's_sign": {"agree": 14, "disagree": 0}, "on_each_pair's_order": {"agree": 44, "disagree": 26, "too_close_to_tell": 21}}, "r²SCAN+rVV10 against PBEsol": {"on_each_member's_sign": {"agree": 14, "disagree": 0}, "on_each_pair's_order": {"agree": 46, "disagree": 24, "too_close_to_tell": 21}, "mean_difference": -0.0674, "mean_absolute_difference_as_percent_of_the_mean_size": 53.2, "mean_absolute_difference_in_changes_between_members_as_percent_of_their_mean_size": 94.2}, "RPBE against PBEsol": {"on_each_member's_sign": {"agree": 13, "disagree": 0}, "on_each_pair's_order": {"agree": 65, "disagree": 0, "too_close_to_tell": 13}, "mean_difference": -0.036, "mean_absolute_difference_as_percent_of_the_mean_size": 23.8, "mean_absolute_difference_in_changes_between_members_as_percent_of_their_mean_size": 35.0}}}, {"quantity": "adsorption energy, in eV", "methods_and_checks": ["Plane-wave PAW in the DFT code. Sites and paths were searched on a learned potential that was corrected to each member's first method, and were converged in every semilocal one, while any hybrid's values are single points. An adsorption energy is from the clean slab and the free atom, and is negative where the atom binds. Against 26 measured adsorption energies of metal atoms, nearly all on metals, r²SCAN+rVV10's median error is 26% (0.53 eV; always guessing the measured median gives 15%), and it binds too strongly in 21. That misses our mark of 10%."], "members": [{"member": "Al", "note": "Its own record lists a doubt.", "PBEsol": -3.825, "r²SCAN+rVV10": -3.556, "RPBE": -3.179}, {"member": "Ti", "PBEsol": -4.919, "r²SCAN+rVV10": -3.995, "RPBE": -3.947}, {"member": "Mn", "note": "Its own record lists a doubt.", "PBEsol": -3.652, "r²SCAN+rVV10": -2.888, "RPBE": -2.735}, {"member": "Co", "note": "Its own record lists a doubt, and the adatom is only metastable on the surface. A rearranged structure has an adsorption energy of -6.22 eV in PBEsol.", "PBEsol": -5.741, "r²SCAN+rVV10": -4.008, "RPBE": -4.272}, {"member": "Ni", "note": "Its own record lists a doubt, and the adatom is only metastable on the surface. A rearranged structure has an adsorption energy of -5.76 eV in PBEsol.", "PBEsol": -5.57, "r²SCAN+rVV10": -4.448, "RPBE": -4.337}, {"member": "Cu", "PBEsol": -3.839, "r²SCAN+rVV10": -3.588, "RPBE": -3.002}, {"member": "Mo", "note": "Its own record lists a doubt.", "PBEsol": -5.572, "r²SCAN+rVV10": -3.946, "RPBE": -4.148}, {"member": "Ru", "PBEsol": -7.954, "r²SCAN+rVV10": -6.388, "RPBE": -6.331}, {"member": "Ag", "PBEsol": -3.242, "r²SCAN+rVV10": -2.997, "RPBE": -2.377}, {"member": "Ta", "note": "Its own record lists a doubt.", "PBEsol": -6.762, "r²SCAN+rVV10": -5.842, "RPBE": -5.427}, {"member": "W", "note": "Its own record lists a doubt.", "PBEsol": -6.767, "r²SCAN+rVV10": -5.385, "RPBE": -5.361}, {"member": "Ir", "note": "Its own record lists a doubt.", "PBEsol": -9.245, "r²SCAN+rVV10": -7.966, "RPBE": -7.643}, {"member": "Pt", "PBEsol": -7.906, "r²SCAN+rVV10": -7.212, "RPBE": -6.548}, {"member": "Au", "PBEsol": -4.682, "r²SCAN+rVV10": -4.445, "RPBE": -3.641}], "agreement": {"margin": 0.02, "all methods": {"on_each_member's_sign": {"agree": 14, "disagree": 0}, "on_each_pair's_order": {"agree": 79, "disagree": 8, "too_close_to_tell": 4}}, "r²SCAN+rVV10 against PBEsol": {"on_each_member's_sign": {"agree": 14, "disagree": 0}, "on_each_pair's_order": {"agree": 79, "disagree": 7, "too_close_to_tell": 5}, "mean_difference": 0.929, "mean_absolute_difference_as_percent_of_the_mean_size": 16.3, "mean_absolute_difference_in_changes_between_members_as_percent_of_their_mean_size": 29.8}, "RPBE against PBEsol": {"on_each_member's_sign": {"agree": 14, "disagree": 0}, "on_each_pair's_order": {"agree": 86, "disagree": 2, "too_close_to_tell": 3}, "mean_difference": 1.19, "mean_absolute_difference_as_percent_of_the_mean_size": 21.0, "mean_absolute_difference_in_changes_between_members_as_percent_of_their_mean_size": 17.0}}}, {"quantity": "barrier for exchange with a surface atom, in eV", "methods_and_checks": ["Plane-wave PAW in the DFT code. Sites and paths were searched on a learned potential that was corrected to each member's first method, and were converged in every semilocal one, while any hybrid's values are single points. In an exchange the adatom takes a surface atom's place, and that atom becomes the adatom. On flat faces, mostly of metals, r²SCAN+rVV10's barriers have a median error of 26% against 87 measurements, which misses our mark of 20%. No strained, capped, alloyed or partly covered metal was among them."], "members": [{"member": "Mn", "note": "Its own record lists a doubt.", "PBEsol": 0.337, "RPBE": 0.938}, {"member": "Mo", "note": "Its own record lists a doubt.", "PBEsol": 0.236, "r²SCAN+rVV10": 0.475}, {"member": "Ru", "PBEsol": 0.789, "r²SCAN+rVV10": 0.856, "RPBE": 1.133}, {"member": "Ta", "note": "Its own record lists a doubt.", "PBEsol": 0.31}, {"member": "W", "note": "Its own record lists a doubt.", "PBEsol": 0.214, "r²SCAN+rVV10": 0.496}, {"member": "Ir", "note": "Its own record lists a doubt.", "PBEsol": 0.914, "r²SCAN+rVV10": 0.964, "RPBE": 1.293}]}]}